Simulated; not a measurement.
{"formula": "InSiS3", "space_group": "C2/m", "property": "point defect", "of": {"defect": "Si vacancy"}, "method": {"name": "r²SCAN+rVV10 supercell at one k-point, searched from several starting structures in PBEsol, corrected for its size, and set against HSE06's band edges", "program": "VASP 6.6.1, with our DFT code for the band edges and the permittivity, and pydefect 0.10.1 for the correction"}, "notes": ["Charges from +4 to −2 were calculated, in a supercell of 50 atoms whose images lie 10.3 Å apart. There, at one mean-value k-point, away from Γ, VASP relaxed 26 defect structures with PBEsol, and then, with r²SCAN+rVV10, the best at each charge that the defect held. A relaxation stops, often at its first step in the second functional, once it is predicted to gain under 4 meV more in the first or 8 meV in the second, and that gain is counted. One that runs out of steps may have up to 50 meV left. The size correction (after Kumagai and Oba) uses a static permittivity of 7.3 to 14.6 by axis.", "Only the nearest neighbours are listed, so longer bonds may be left out.", "The remaining notes are on the crystal's structure and ground state.", "The gap in r²SCAN+rVV10 is typically 20 to 30% too narrow, by our tests."], "caution": "Some of these results are doubtful; see the notes after them.", "values": {"stable_charges": null, "transition_levels": null, "formation_energy_with_fermi_level_at_valence_band_top_eV": null, "formation_energy_with_fermi_level_in_mid_gap_eV": null}, "structure": {"cell": {"a": 11.987, "b": 3.532, "c": 10.344, "beta": 91.49}, "sites": [["In", "4i", 0.0937, 0, 0.082], ["Si", "4i", 0.3942, 0, 0.2956], ["S", "4i", 0.1464, 0, 0.5897], ["S", "4i", 0.3091, 0, 0.1141], ["S", "4i", 0.4303, 0, 0.7359]], "relaxed_in": "r²SCAN+rVV10", "starting_structure": "a calculated one from the Alexandria database"}, "ground_state": {"method": "r²SCAN+rVV10", "program": "our DFT code", "energy_above_hull_meV_per_atom": 61, "magnetic_order": "none"}, "notes_on_the_results": {"notes": ["The band edges are HSE06's, by our DFT code, 2.3 eV apart. Aligned by the mean electrostatic potential, HSE06's valence-band top lies 0.25 eV below r²SCAN+rVV10's, and its conduction-band bottom 0.20 eV above r²SCAN+rVV10's, whose gap is 1.84 eV with the supercell's settings. Unless it is said below, a deep level stays put while those edges move, so its depth changes by that edge's shift.", "The defect's levels aren't settled, since at a charge of +4 and +2 the whole cell rearranged. Started from the same rearrangement, the perfect supercell gains nothing that matters in PBEsol, so the rearrangement is the defect's own, and reaches too far for this cell.", "The study goes on without counting those runs of the defect, so none of the numbers below is settled. That leaves no calculated state at a charge of +4, though one there may be stable. It may lie far lower, so any formation energy below may be far too high, and any charge beyond those that were calculated is a guess. As the Fermi level rises through the gap, the defect's charge goes from +3 to +1, then 0, then −1, then −2. (+3/+1) lies 0.12 eV above the valence-band top and 2.17 eV below the conduction-band bottom. It takes more than one electron at once, but there the charge +2 lies 0.04 eV higher, so near that a negative U isn't shown. (+1/0) lies 0.67 eV above the valence-band top and 1.61 eV below the conduction-band bottom. (0/−1) lies 1.21 eV above the valence-band top and 1.08 eV below the conduction-band bottom. (−1/−2) lies 1.21 eV above the valence-band top and 1.08 eV below the conduction-band bottom.", "At a charge of 0, one S atom nearby moves 2.1 Å, into the empty site, and then has 2 S at 2.03 to 2.10 Å. At a charge of −1, with one unpaired electron and 69% of the atoms' spin on four S and four In, one S atom nearby moves 2.3 Å, into the empty site, and then has 2 S at 2.03 to 2.09 Å. At a charge of +1, with one unpaired electron and 59% of the atoms' spin on one S, one S atom nearby moves 2.1 Å, into the empty site, and then has 2 S at 2.03 to 2.09 Å. At a charge of −2, one S atom nearby moves 1.1 Å towards the site, and then has 1 S at 2.03 Å. At a charge of +3, with one unpaired electron and 66% of the atoms' spin on one S, one S atom nearby moves 1.9 Å, into the empty site, and then has 2 S at 2.07 Å.", "Formation energy, not settled: 3.82 eV with the Fermi level in mid-gap (2.91 eV at the valence-band top and 1.66 eV at the conduction-band bottom), under the conditions of growth that favour the defect most, with a chemical potential, counted from the element at 0 K, of −0.19 eV for Si, in equilibrium with solid InS from the Materials Project, solid SiS₂ from the Materials Project and solid In₂S₃ from the Materials Project. Under the conditions that favour it least, it costs 0.19 eV more. These energies put the crystal 60 meV per atom above its competing phases of other formulas, so it is taken as level with them, which narrows the chemical potentials' range or fixes them.", "At a charge of −1 the defect can capture a hole from the valence-band top, which frees 1.21 eV. Its luminescence isn't settled, since its levels aren't, so these numbers are only for information. The atoms then move, by 7.9 amu^½ Å in mass-weighted distance, and give 0.43 eV to phonons, so the emission peaks at 0.78 eV. Of that relaxation, 0.11 eV is the correction for the cell's size, mostly for the ions' polarisation beyond it. The motion and its forces are only those within the cell. By the forces that set off that motion, the phonons' mean energy is 19 meV, and so the Huang–Rhys factor is 23. That makes the band 0.21 eV wide at half its height in the cold, and 0.36 eV at 300 K. The two states' parabolas cross 0.36 eV up, which is the classical barrier to capture without light. Any error in HSE06's gap passes into these energies.", "At a charge of +4 and +2 at least one starting structure didn't settle, or rearranged the whole cell, and is left out. That near the valence-band top, and at so high a charge, (+3/+1) may not lie in the gap at all, given the error of the correction for the cell's size.", "These further numbers aren't settled. States at a charge of +4 and +2 aren't counted, since the whole cell rearranged. If they are counted, then by r²SCAN+rVV10's own states, at +4, +3, +2, +1, 0, −1 and −2, (+4/+2) lies 0.79 eV above the valence-band top, and (+2/−2) lies 0.93 eV below the conduction-band bottom. The formation energy in mid-gap is then 3.08 eV, under the conditions of growth that favour the defect most.", "The remaining notes are on the crystal's structure and ground state.", "The crystal lies 61 meV per atom above another structure of this formula, one built by analogy with a form of InSiTe₃, in space group P-31m."], "on_the_method": {"known_error": "This sort of defect wasn't checked systematically, but donors' levels deeper than 0.1 eV were 0.4 eV from measured ones on average, and anion vacancies' 0.6 eV; formation energies were 0.5 eV off for Schottky and Frenkel pairs, nearly all in halides, and a like calculation of neutral oxygen vacancies was 0.8 eV off."}}, "run_times": {"this_property": ["Our DFT code, r²SCAN single point, 2 runs (10 atoms): 8 s (60 k-points) and 14 s (192 k-points) on 4 vCPUs (AMD EPYC).", "Our DFT code, r²SCAN single point with band energies (10 atoms, 60 k-points, bands at 105 k-points): 8 s on 16 vCPUs (AMD EPYC).", "Our DFT code, r²SCAN single point with band energies, 2 runs (10 atoms, 60 k-points): 9 s (bands at 44 k-points) and 11 s (bands at 33 k-points) on 4 vCPUs (AMD EPYC).", "Our DFT code, HSE06 single point with band energies (10 atoms, 60 k-points, bands at 6 k-points): 86 s on 16 vCPUs (AMD EPYC).", "Our DFT code, r²SCAN single point with band energies (10 atoms, 96 k-points, bands at 4 k-points): 14 s on 4 vCPUs (Intel Xeon).", "Our DFT code, r²SCAN DFPT Γ-point phonons, permittivity and Born charges with their ground state (10 atoms, 80 k-points, further k-points of its own for the field's response): 22 s on 16 vCPUs (AMD EPYC).", "pydefect, finite-size charge corrections, 29 runs: 2 to 4 s each on 4 vCPUs, summing to 79 s.", "Its runs, timed or not, include those on the perfect crystal, and any on an element, but not those behind its hull of competing phases."]}}